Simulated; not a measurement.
{"formula": "C22H15ClN2", "space_group": "P-1", "property": "band gap", "method": {"name": "HSE06, without phonons or spin–orbit coupling, but for the values that name the coupling", "program": "dft", "known_error": ""}, "notes": ["HSE06's band edges were sought on its k-mesh, at points where the ground state's bands lie at or near their edges, and where its own levels pointed to a narrower gap. So a place that symmetry doesn't fix is usually taken from those bands, and is only rough.", "Coordinates of k are in the reciprocal axes of the conventional cell."], "structure": {"cell": {"a": 8.442, "b": 10.098, "c": 10.643, "alpha": 110.88, "beta": 90.3, "gamma": 107.44}, "sites": [["C", "2i", 0.0012, 0.4625, 0.1885], ["C", "2i", 0.0325, 0.5799, 0.3127], ["C", "2i", 0.035, 0.9616, 0.1976], ["C", "2i", 0.0551, 0.8287, 0.7872], ["C", "2i", 0.0805, 0.9622, 0.7676], ["C", "2i", 0.0843, 0.2308, 0.1564], ["C", "2i", 0.1154, 0.3744, 0.1324], ["C", "2i", 0.1245, 0.2473, 0.5709], ["C", "2i", 0.1506, 0.5493, 0.8798], ["C", "2i", 0.1746, 0.0178, 0.1406], ["C", "2i", 0.1742, 0.6424, 0.4186], ["C", "2i", 0.1966, 0.1501, 0.1202], ["C", "2i", 0.2115, 0.4376, 0.7948], ["C", "2i", 0.2283, 0.5483, 0.4656], ["C", "2i", 0.2268, 0.6479, 0.0103], ["C", "2i", 0.2597, 0.7968, 0.4744], ["C", "2i", 0.2638, 0.2082, 0.5801], ["C", "2i", 0.3537, 0.3962, 0.8048], ["C", "2i", 0.3615, 0.6073, 0.568], ["C", "2i", 0.3807, 0.2823, 0.6987], ["C", "2i", 0.3914, 0.8556, 0.5777], ["C", "2i", 0.4415, 0.761, 0.6256], ["H", "2i", 0.0169, 0.8576, 0.2126], ["H", "2i", 0.0331, 0.1959, 0.4817], ["H", "2i", 0.1095, 0.3474, 0.0226], ["H", "2i", 0.1455, 0.7695, 0.7588], ["H", "2i", 0.1633, 0.4286, 0.4223], ["H", "2i", 0.1914, 1.0072, 0.726], ["H", "2i", 0.2445, 0.4459, 0.1742], ["H", "2i", 0.223, 0.8698, 0.4346], ["H", "2i", 0.2648, 0.9591, 0.1115], ["H", "2i", 0.2839, 0.121, 0.4934], ["H", "2i", 0.4024, 0.5333, 0.6035], ["H", "2i", 0.4419, 0.457, 0.8962], ["H", "2i", 0.4561, 0.9755, 0.6213], ["H", "2i", 0.4562, 0.193, 0.2935], ["H", "2i", 0.4915, 0.2512, 0.7063], ["N", "2i", 0.0968, 0.3595, 0.6776], ["N", "2i", 0.2911, 0.7278, 0.1191], ["Cl", "2i", 0.3719, 0.2147, 0.0461]], "relaxed_in": "r²SCAN+rVV10", "starting_structure": "a measured one from the Crystallography Open Database"}, "values": {"band_gap_eV": 3.37, "gap_type": "indirect", "valence_top_at": "zone-boundary point k = (0.5, −0.5, 0.5)", "conduction_bottom_at": "near k = (0.2, 0.25, −0.49)", "least_direct_gap_eV": 3.42, "least_direct_gap_at": "near k = (0.44, 0.32, −0.52)", "band_gap_with_spin_orbit_eV": 3.37}, "ground_state": {"method": "r²SCAN+rVV10", "program": "dft", "energy_above_hull_meV_per_atom": 237, "band_gap_eV": 2.73, "magnetic_order": "none"}, "notes_on_the_results": {"notes": ["Spin–orbit coupling doesn't change the gap in r²SCAN on this structure, and so is taken not to change HSE06's.", "The remaining notes are on the crystal's structure and ground state.", "Its volume ends 7% smaller than in the measured structure from which it began. The calculation leaves out thermal and zero-point expansion."]}, "run_times": {"this_property": ["HSE06 single point with band energies (80 atoms, 12 k-points, bands at 8 k-points): 54 s on 32 vCPUs (Intel Xeon).", "r²SCAN single point, 2 runs (80 atoms): 18 s (12 k-points) and 28 s (60 k-points) on 16 vCPUs (Intel Xeon).", "r²SCAN single point with band energies, 3 runs (80 atoms, 12 k-points): from 23 s (bands at 30 k-points) to 68 s (bands at 84 k-points) on 16 vCPUs (Intel Xeon), summing to 2.1 min.", "r²SCAN+SOC single point with band energies (80 atoms, 12 k-points, with a search for the band edges over many further k-points): 40 s on 16 vCPUs (Intel Xeon).", "Together these used 85 vCPU-minutes.", "Of these, the runs added for a study of the band edges with spin–orbit coupling (methods run: r²SCAN, r²SCAN+SOC) used 56 vCPU-minutes.", "A calculation may also rest on runs that weren't added for it."]}}